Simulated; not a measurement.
{"formula": "C21H15NS2", "space_group": "P-1", "property": "Bader charges", "method": {"name": "r²SCAN+rVV10, with Bader's analysis of the density", "program": "our DFT code", "known_error": "In our tests on over 100 crystals, our DFT code's and VASP's mean charges of an element differed by 0.01 e in the median, and by about 0.3 e at most, in perchlorates, where our DFT code's match a calculation with all the electrons."}, "notes": ["Sites are numbered by element in the order of the structure's list, and are given only where an element's atoms differ by 0.05 e or more.", "A Bader charge is not an oxidation state: in a salt it's usually smaller, and in an alloy it also counts how the atoms share the space.", "Our own script averages the atoms' charges, and gives any maximum of the density on a bond between two like atoms of a non-metal or metalloid to those atoms.", "The remaining notes are on the crystal's structure and ground state.", "In a crystal of molecules, the gap in r²SCAN+rVV10 was typically 35 to 45% narrower than by G₀W₀ in our tests."], "values": {"mean_charges_e": {"C": 0.0, "H": 0.06, "N": -1.25, "S": 0.2}, "charges_of_unlike_sites_e": {"C1": -0.05, "C2": -0.2, "C3": 0.0, "C4": -0.03, "C5": -0.04, "C6": -0.05, "C7": -0.02, "C8": -0.15, "C9": 0.49, "C10": -0.01, "C11": 0.49, "C12": -0.04, "C13": -0.04, "C14": -0.04, "C15": -0.03, "C16": -0.24, "C17": -0.04, "C18": 0.0, "C19": -0.02, "C20": -0.02, "C21": -0.03, "S1": 0.14, "S2": 0.25}, "mean_basin_volumes_Å3": {"C": 11.1, "H": 6.7, "N": 16.0, "S": 23.3}}, "structure": {"cell": {"a": 8.818, "b": 10.293, "c": 10.775, "alpha": 118.72, "beta": 102.9, "gamma": 96.65}, "sites": [["C", "2i", -0.0028, 0.3681, 0.2175], ["C", "2i", 0.0161, 0.8114, 0.0799], ["C", "2i", 0.0314, 0.218, 0.5935], ["C", "2i", 0.0642, 0.3442, 0.003], ["C", "2i", 0.0839, 0.7871, 0.8666], ["C", "2i", 0.071, 0.4327, 0.1514], ["C", "2i", 0.0909, 0.8772, 0.0145], ["C", "2i", 0.093, 0.1775, 0.6932], ["C", "2i", 0.1317, 0.7869, 0.4722], ["C", "2i", 0.2672, 0.2147, 0.7664], ["C", "2i", 0.3188, 0.7269, 0.5957], ["C", "2i", 0.3326, 0.1301, 0.8246], ["C", "2i", 0.3726, 0.3385, 0.7817], ["C", "2i", 0.3554, 0.2648, 0.3462], ["C", "2i", 0.3876, 0.6713, 0.6847], ["C", "2i", 0.4167, 0.7889, 0.5394], ["C", "2i", 0.3997, 0.7118, 0.0936], ["C", "2i", 0.4205, 0.2069, 0.4326], ["C", "2i", 0.4503, 0.3239, 0.2871], ["C", "2i", 0.4632, 0.6262, 0.15], ["C", "2i", 0.4972, 0.166, 0.8932], ["H", "2i", 0.0036, 0.4369, 0.3335], ["H", "2i", 0.1153, 0.2691, 0.559], ["H", "2i", 0.1191, 0.3965, 0.9518], ["H", "2i", 0.14, 0.8373, 0.8144], ["H", "2i", 0.1342, 0.5535, 0.2148], ["H", "2i", 0.1546, 0.9978, 0.0794], ["H", "2i", 0.2526, 0.034, 0.8132], ["H", "2i", 0.2291, 0.2642, 0.3236], ["H", "2i", 0.2712, 0.6831, 0.0393], ["H", "2i", 0.3131, 0.6265, 0.7303], ["H", "2i", 0.3252, 0.41, 0.7433], ["H", "2i", 0.3471, 0.1595, 0.4767], ["H", "2i", 0.3845, 0.5287, 0.1374], ["H", "2i", 0.3946, 0.366, 0.2183], ["H", "2i", 0.4545, 0.9021, 0.064], ["N", "2i", 0.1602, 0.727, 0.5559], ["S", "2i", 0.0401, 0.932, 0.2712], ["S", "2i", 0.3027, 0.8528, 0.4381]], "relaxed_in": "r²SCAN+rVV10", "starting_structure": "a measured one from the Crystallography Open Database"}, "ground_state": {"method": "r²SCAN+rVV10", "program": "our DFT code", "energy_above_hull_meV_per_atom": 193, "magnetic_order": "none"}, "notes_on_the_results": {"notes": ["The remaining notes are on the crystal's structure and ground state.", "Its volume ends 7% smaller than in the measured structure from which it began. The calculation leaves out thermal and zero-point expansion."]}, "run_times": {"this_property": ["Our DFT code, r²SCAN+rVV10 single point with Bader charges (78 atoms, 60 k-points): 81 s on 16 vCPUs (Intel Xeon)."]}}